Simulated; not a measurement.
{"formula": "Co2NbSn", "space_group": "Fm-3m", "property": "surface energy and work function", "of": {"face": "(1 0 0)", "termination": "half a plane of Co, with NbSn at 1.54 Å beneath it as cut"}, "method": {"name": "r²SCAN on a slab", "program": "dft", "known_error": "In our r²SCAN tests on four faces of Fe and Ni, work functions were 0.25 to 1.0 eV too low, and Fe's mean surface energy matched measurement; other magnets' are untested."}, "notes": ["The slab was started in the crystal's magnetic order, and no other was tried at the face.", "The surface stress is rough: in our test on one face of a metal, it went from 0.8 to 1.9 N/m with the mesh and the thickness.", "The moments are sizes, for each element's outermost atoms, however deep those lie. Each is within a sphere whose radius is about 0.4 of its atom's shortest bond, so a change in that bond at the face changes the value by that alone.", "The cut leaves half of one plane on each side, and a face that ends in a whole plane can have very different values.", "The cut breaks 21.1 Co–Co (3.08 Å), 21.1 Co–Nb (2.67 Å), 21.1 Co–Sn (2.67 Å) and 10.5 Nb–Sn (3.08 Å) bonds per nm², for the two new faces together.", "The slab is bare and stoichiometric. A learned potential (PET-OMat) chose its cut and starting positions, from which r²SCAN relaxed it. A reconstruction may have been missed, and no other thickness was tried.", "The values leave out spin–orbit coupling.", "The remaining notes are on the crystal's structure and ground state.", "r²SCAN puts the magnetic metals Cr, Fe and Co too low in energy beside many of their compounds, so one that has been made can seem unstable, most of all where that element is among its competing phases.", "r²SCAN can give a metal moments that are too large, or that the real one lacks, and can choose the wrong order."], "caution": "Some of these results are doubtful; see the notes after them.", "values": {"surface_energy_J_per_m2": 2.14, "work_function_eV": 4.28, "tensile_surface_stress_averaged_over_directions_N_per_m": 1.9, "outer_atoms_move_out_from_slab_middle_A": {"Co": -0.4}, "moment_within_spheres_of_topmost_atoms_μB": {"Co": 1.33}, "their_moment_within_spheres_in_the_crystal_μB": {"Co": 1.45}}, "structure": {"cell": {"a": 6.161}, "sites": [["Co", "8c", 0.25, 0.25, 0.25], ["Nb", "4a", 0, 0, 0], ["Sn", "4b", 0.5, 0.5, 0.5]], "relaxed_in": "r²SCAN", "starting_structure": "a measured one from the Crystallography Open Database", "slab": {"atoms": 32, "thickness_A": 12.3, "surface_cell": {"a": 6.16, "b": 6.16, "gamma": 90.0}}}, "ground_state": {"method": "r²SCAN", "program": "dft", "energy_above_hull_meV_per_atom": 95, "magnetic_order": "ferromagnetic"}, "notes_on_the_results": {"notes": ["Those differ slightly, which adds to the error of any difference between the runs, and can by itself fail a check.", "Another cut of this face gives 2.16 J/m², as the mean of its two sides."]}, "run_times": {"this_property": ["The learned potential PET-OMat, first guess at the structure, which DFT may not use (4 atoms): 10 s on 4 vCPUs (Intel Xeon).", "The learned potential PET-OMat, screening and relaxations of candidate slabs, 3 runs (at most 96 atoms): from 24 s (1 face) to 1.9 min (8 faces) on 16 vCPUs (AMD EPYC), summing to 2.8 min.", "r²SCAN relaxation in a fixed cell, 4 runs (spin-polarised, cell with vacuum): from 31 s (16 atoms, 81 k-points, 5 steps) to 2.1 min (32 atoms, 36 k-points, 6 steps) on 16 vCPUs (AMD EPYC), summing to 5.0 min.", "r²SCAN single point, 8 runs (spin-polarised): from 19 s (12 atoms, 169 k-points, cell with vacuum) to 1.8 min (32 atoms, 81 k-points, cell with vacuum) on 16 vCPUs (AMD EPYC), summing to 8.6 min.", "r²SCAN single point, 2 runs (4 atoms, spin-polarised): 54 s (3,211 k-points) and 60 s (3,718 k-points) on 4 vCPUs (AMD EPYC).", "r²SCAN single point (4 atoms, 3,510 k-points, spin-polarised): 67 s on 4 vCPUs (AMD EPYC 9R45).", "r²SCAN relaxation in a fixed cell, 2 runs (spin-polarised, cell with vacuum): 3.9 min (12 atoms, 81 k-points, 4 steps) and 17 min (24 atoms, 45 k-points, 6 steps) on 16 vCPUs (AMD EPYC).", "Together these used 10 vCPU-hours.", "These runs were for 6 cuts of its faces together."]}}